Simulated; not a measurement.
{"property": "capture of carriers at a defect's level", "host": "silicon", "formula": "Si", "space_group": "Fd-3m", "defect": "C on a site of Si next to S on a site of Si", "symbol": "C_Si–S_Si", "level": "(+1/0)", "series": ["Capture at the levels of C_Si–S_Si in silicon", "Capture at the (+1/0) level of C_Si in silicon, alone and with a neighbouring defect", "Capture at the (+1/0) level of S_Si in silicon, alone and with a neighbouring defect"], "method": "Every value is calculated by DFT, and not measured, in our plane-wave PAW DFT code. Each is under its method's name: the screened hybrid HSE06; DD-r²SCAN, which is r²SCAN with a share of 1/ε∞ = 0.089 of unscreened exact exchange; the middle-range hybrid HISS; or plain r²SCAN, whose gap is too narrow. The cell has 216 sites, on r²SCAN's lattice, with a shifted 2×2×2 k-mesh and smooth cutoffs centred on 390 eV (HSE06, DD-r²SCAN, HISS and r²SCAN). Each charge's start came from a search of many sites, shapes and spins in r²SCAN and HSE06, on an earlier build. HSE06 relaxed those starts. To find two states that a downhill path joins, one charge's structure is then given the other charge and relaxed. Each method relaxed both states at those spins, and followed each along the line through the minima, with closed shells kept unpolarised. Lower electronic states were searched for at both minima's structures, and not at the other points. The points take a looser SCF tolerance than the default, which moved a test's energy by under 0.2 meV. Where the carrier leaves its orbital on the defect, the difference of the two curves is extended as a straight line. Levels have Kumagai and Oba's correction (Phys. Rev. B 89, 195205), and count from that method's own band edges. Cross-sections follow Alkauskas, Yan and Van de Walle (Phys. Rev. B 90, 075202), on each method's anharmonic curves. All take HSE06's electron–phonon coupling with the bands within 26 meV of the edge, uncorrected for the cell's charge, and a point charge's Sommerfeld factor at HSE06's harmonic mean mass. That analysis is by our own code. There is no spin–orbit coupling, dispersion term, vibrational entropy or narrowing of the gap by vibrations.", "lab_check": {"result": "This kind missed most of the marks that were set before it was compared with measurements. Only its levels passed. The figures are HSE06's, mostly for Si, Ge and GaN, and no gate oxide or silicon nitride was checked.", "levels": "Passed in HSE06 and DD-r²SCAN, and missed in the other two. 55 of 57 were found, and missed by 0.13 eV on average (10% of the gap), and by up to 0.67. DD-r²SCAN's missed by 0.13, HISS's by 0.18 and r²SCAN's by 0.28. Differences within a host missed by 0.14 eV, which is 90% of their mean size, though those over 0.2 eV had the right sign in 93% of pairs. The only three in oxides (Ga₂O₃ and ZnO) were all about 0.4 eV too shallow (34 to 71% of their depth). HSE06's gaps of GaN and AlN are 8% too narrow, and the other hybrids' 5 to 16% too wide. Oxides' gaps may be further off.", "relaxation_energies": "Missed. 20 were too large by 0.17 eV on average (53% of the measured mean), as an offset and not a factor, and the other hybrids' were larger still. In GaN about 0.07 eV of that comes from how the measured ones are defined. Changes within a host were good to 28%, and those over 0.1 eV had the right sign in 96% of pairs. Ten phonon energies were 37% too low, largely as they leave out the ions beyond the cell.", "light": "Missed. All 16 energies were too low, by 0.45 eV on average (17%; DD-r²SCAN's missed by 12% and HISS's by 11%) and by up to 1.3 in ZnO, though changes over 0.2 eV within a host all had the right sign. Ten widths in GaN were within 11% on average, but their order was unreliable.", "cross_sections": "Missed badly. 30 of 44 got a value. The 16 that release under three times their relaxation energy were off by a median factor of 10, and by up to 10⁵. The other 14 were off by a median factor of about 6,000, and by up to 10¹⁰ or more, nearly all too low, as were all 7 at attractive centres.", "barriers": "Missed. The cross-sections' own had a value for only 11, which missed by 0.02 eV on average, or as much as their size. Of the 16 classical barriers on the curves, 8 were under 0.1 eV, and the rest were 0.12 to 2.3 eV. So a high barrier or a small cross-section here doesn't show that the real capture is slow."}, "known_error": "A random sample, of 69 levels of 25 defects, was repeated in HSE06 in a cell about twice as large, at one k-point. In gaps over 2 eV the levels moved by 0.3% of the gap on average, the relaxation energies by 1.5% of their mean and the barriers by 5% of theirs. In narrower gaps those were 1.3%, 7% and 27%, the last mostly in a few cases. Cross-sections typically moved under twofold, but at worst by over 10⁵ (in Ge). By the later, fuller set of those repeats, about one in nine distances between the minima, and one in seven Huang–Rhys factors, moved by 10% or more. Searching 26 crossings in all coordinates changed their barriers by about 20% of their mean, and lowered 5 by over 0.1 eV. In a small cell, VASP's HSE06 repeated 172 sums of the two relaxation energies to 0.3% of their mean in the wider gaps, and to 0.5% in the narrower. In one more it ended in another electronic state, and was 55% higher. A barrier that rests on an extended curve is rough. Searching 61 defects again, with three times the random moves, found a lower state at 7 of their 183 stable charges (4%).", "definitions": "Q is the mass-weighted distance along the straight line from the higher charge's minimum (x = 0) to the lower's (x = 1). A charge's relaxation energy is its energy at the other's structure above its own minimum. Its phonon energy is from the cell's curvature along Q about that minimum, and its Huang–Rhys factor counts the phonons in its relaxation. A barrier on the curves is the least classical energy at which the two states meet, with the carrier at its band's edge. Tunnelling or a crossing off the line can make a real activation energy far lower, and a repulsive centre's field adds to it. Marcus's is (released − λ)²/4λ, for the mean relaxation energy λ, where the two are within twofold. A capture is inverted if it releases more than the final charge's relaxation energy. Light's energies are vertical ones, between the level and that band's edge. They're given where they lie in the gap and both charges keep the carrier on the defect, and don't show that it glows. A width is at half height, for a Gaussian. It takes one vibration along the line for all those in the cell, and so is narrower than they would give wherever soft and stiff ones both take part. A cross-section is for direct capture by many phonons alone, into one final structure, and is the coefficient over √(3kT/m), with the density-of-states mass. It leaves out capture through excited or hydrogen-like states, other vibrations, Auger capture and light, so a real one can be far larger. The carrier is taken to be in its band, though many oxides trap holes by themselves. A host's atom between the sites, with an empty site beside it, has sometimes just swung aside by about 1 Å, with its bonds whole. A small v is a vacancy.", "band_gap_eV": {"HSE06": 1.14, "DD-r²SCAN": 1.15, "HISS": 1.42, "r²SCAN": 0.77}, "level_above_valence_band_eV": {"HSE06": 0.42, "DD-r²SCAN": 0.43, "HISS": 0.68, "r²SCAN": 0.2}, "distance_between_the_minima_u½Å": {"HSE06": 0.83, "DD-r²SCAN": 0.81, "HISS": 0.93, "r²SCAN": 0.72}, "longest_move_of_an_atom_Å": {"HSE06": 0.06, "DD-r²SCAN": 0.06, "HISS": 0.07, "r²SCAN": 0.05}, "states": [{"charge": 1, "net_spin_μB": 1, "structure_in_HSE06": "One C lies 0.63 Å from a 4-fold site of Si, with 3 Si at 1.91 Å. One S lies on a 4-fold site of Si, with 3 Si at 2.30 Å. Those two atoms are 3.21 Å apart.", "relaxation_energy_eV": {"HSE06": 0.11, "DD-r²SCAN": 0.11, "HISS": 0.16, "r²SCAN": 0.08}, "phonon_energy_meV": {"HSE06": 36, "DD-r²SCAN": 36, "HISS": 38, "r²SCAN": 35}, "Huang_Rhys_factor": {"HSE06": 3.1, "DD-r²SCAN": 2.9, "HISS": 4.1, "r²SCAN": 2.2}}, {"charge": 0, "net_spin_μB": 0, "structure_in_HSE06": "One C lies 0.61 Å from a 4-fold site of Si, with 3 Si at 1.86 Å. One S lies on a 4-fold site of Si, with 3 Si at 2.29 Å. Those two atoms are 3.23 Å apart.", "relaxation_energy_eV": {"HSE06": 0.11, "DD-r²SCAN": 0.11, "HISS": 0.16, "r²SCAN": 0.08}, "phonon_energy_meV": {"HSE06": 38, "DD-r²SCAN": 39, "HISS": 41, "r²SCAN": 37}, "Huang_Rhys_factor": {"HSE06": 3.0, "DD-r²SCAN": 2.9, "HISS": 3.9, "r²SCAN": 2.2}}], "electron_capture": {"reaction": "C_Si–S_Si(+1) + e⁻ → C_Si–S_Si(0)", "centre": "attractive", "energy_released_eV": {"HSE06": 0.72, "DD-r²SCAN": 0.72, "HISS": 0.74, "r²SCAN": 0.57}, "barrier_on_the_curves_eV": {"HSE06": 1.17, "DD-r²SCAN": 1.26, "HISS": 0.62, "r²SCAN": 0.99}, "Marcus's_barrier_eV": {"HSE06": 0.83, "DD-r²SCAN": 0.87, "HISS": 0.54, "r²SCAN": 0.74}, "emitted_light_eV": {"HSE06": 0.61, "DD-r²SCAN": 0.61, "HISS": 0.58, "r²SCAN": 0.49}, "its_width_at_0_K_eV": {"HSE06": 0.15, "DD-r²SCAN": 0.15, "HISS": 0.18, "r²SCAN": 0.13}, "absorbed_light_that_frees_the_carrier_eV": {"HSE06": 0.83, "DD-r²SCAN": 0.83, "HISS": 0.9, "r²SCAN": 0.65}, "doubts_on_the_cross_section": "In HSE06 the capture releases over three times its relaxation energy, where one vibration gives far too little, and other routes usually take over. An attractive centre often captures much faster through its hydrogen-like states.", "direct_multiphonon_cross_section_at_300_K_cm²": {"HSE06": 4.1e-21, "DD-r²SCAN": 2.3e-21, "HISS": 7.4e-19, "r²SCAN": 7.5e-20}, "its_range_among_the_hybrids_in_decades": 2.5, "in_HSE06": {"coupling_eV_per_u½Å": 0.028, "coupling_taken_at": "C_Si–S_Si(0)", "Sommerfeld_factor_at_300_K": 7.4, "coefficient_at_300_K_cm³_per_s": 8.5e-14, "cross_section_cm²": {"150 K": 4.3e-22, "450 K": 3.9e-20}, "its_activation_energy_near_300_K_eV": 0.13}}, "hole_capture": {"reaction": "C_Si–S_Si(0) + h⁺ → C_Si–S_Si(+1)", "centre": "neutral", "energy_released_eV": {"HSE06": 0.42, "DD-r²SCAN": 0.43, "HISS": 0.68, "r²SCAN": 0.2}, "barrier_rests_on_an_extended_curve_in": "HSE06, DD-r²SCAN, HISS and r²SCAN", "barrier_on_the_curves_eV": {"HSE06": 0.28, "DD-r²SCAN": 0.34, "HISS": 0.67, "r²SCAN": 0.05}, "Marcus's_barrier_eV": {"HSE06": 0.21, "DD-r²SCAN": 0.23, "HISS": 0.42, "r²SCAN": 0.05}, "emitted_light_eV": {"HSE06": 0.31, "DD-r²SCAN": 0.32, "HISS": 0.52, "r²SCAN": 0.12}, "its_width_at_0_K_eV": {"HSE06": 0.15, "DD-r²SCAN": 0.15, "HISS": 0.18}, "absorbed_light_that_frees_the_carrier_eV": {"HSE06": 0.53, "DD-r²SCAN": 0.54, "HISS": 0.84, "r²SCAN": 0.29}, "doubts_on_the_cross_section": "In HSE06 the capture releases over three times its relaxation energy, where one vibration gives far too little, and other routes usually take over.", "direct_multiphonon_cross_section_at_300_K_cm²": {"HSE06": 2.2e-16, "DD-r²SCAN": 1.1e-16, "HISS": 2e-18, "r²SCAN": 8.2e-15}, "its_range_among_the_hybrids_in_decades": 2.0, "in_HSE06": {"coupling_eV_per_u½Å": 0.042, "coupling_taken_at": "C_Si–S_Si(+1)", "Sommerfeld_factor_at_300_K": 1.0, "coefficient_at_300_K_cm³_per_s": 3.4e-09, "cross_section_cm²": {"150 K": 1.2e-16, "450 K": 4.3e-16}, "its_activation_energy_near_300_K_eV": 0.04}}, "agreement_between_methods": {"the_level_lies": {"in the gap's lower half": "HSE06, DD-r²SCAN, HISS and r²SCAN"}, "the_lower_barrier_on_the_curves_is": {"the hole's": "HSE06, DD-r²SCAN and r²SCAN", "neither, within 0.05 eV or both too high": "HISS"}, "the_electron's_capture_is": {"inverted": "HSE06, DD-r²SCAN, HISS and r²SCAN"}, "the_hole's_capture_is": {"inverted": "HSE06, DD-r²SCAN, HISS and r²SCAN"}, "range_of_λ_among_the_hybrids_as_percent_of_its_mean": 40}, "atoms_in_HSE06": {"orbital_that_takes_the_carrier": "By Löwdin's projections at x = 0.5 and one k-point, which can make like atoms differ, it has 49% on C1 (mostly p), 5% on Si9 (mostly p) and 5% on Si7 (mostly p), and 6% on the half of the atoms that is furthest from the defect.", "bonds_and_near_distances_that_change_most_Å_from_+1_to_0": ["Si2–C1 1.910 → 1.856", "Si1–C1 1.910 → 1.856", "Si3–C1 1.910 → 1.856", "Si8–Si3 2.371 → 2.356", "Si1–Si7 2.371 → 2.356", "Si9–Si2 2.371 → 2.356"], "columns": "atom | place at x = 0, in Å from the defect's middle | move to x = 1, in Å | moments at x = 0 and 1, in μB", "nearest_atoms": ["C1 | -0.93 0.93 0.93 | 0.01 -0.01 -0.01 | 0.50 0.00", "S1 | 0.93 -0.93 -0.93 | 0.02 -0.02 -0.02 | 0.03 0.00", "Si1 | 0.51 1.82 1.82 | -0.05 -0.02 -0.02 | 0.04 0.00", "Si2 | -1.82 -0.51 1.82 | 0.02 0.05 -0.02 | 0.04 0.00", "Si3 | -1.82 1.82 -0.51 | 0.02 -0.02 0.05 | 0.04 0.00", "Si4 | -0.49 -2.21 -2.21 | 0.01 0.00 0.00 | 0.00 0.00", "Si5 | 2.21 -2.21 0.49 | 0.00 0.00 -0.01 | 0.00 0.00", "Si6 | 2.21 0.49 -2.21 | 0.00 -0.01 0.00 | 0.00 0.00", "Si7 | -0.61 3.30 3.30 | 0.03 -0.01 -0.01 | 0.04 0.00", "Si8 | -3.30 3.30 0.61 | 0.01 -0.01 -0.03 | 0.04 0.00", "Si9 | -3.30 0.61 3.30 | 0.01 -0.03 -0.01 | 0.04 0.00"]}, "curves_in_HSE06": {"columns": "x | Q in u½Å | the cell's energy in eV above its own minimum, of C_Si–S_Si(+1) | of C_Si–S_Si(0). Brackets mark a point that the curve leaves out, as one charge's electrons are changing their state there or before it, and a dash one that wasn't obtained.", "points": ["-5.39 | -4.47 | 2.575 | 3.430", "-3.84 | -3.18 | 1.378 | 2.135", "-2.43 | -2.01 | 0.582 | 1.165", "-1.13 | -0.94 | 0.133 | 0.488", "0.00 | 0.00 | 0.000 | 0.115", "0.25 | 0.21 | 0.007 | 0.065", "0.50 | 0.41 | 0.027 | 0.030", "0.75 | 0.62 | 0.061 | 0.007", "1.00 | 0.83 | 0.110 | 0.000", "2.09 | 1.73 | 0.495 | 0.153", "3.13 | 2.59 | (1.139) | 0.623", "4.12 | 3.41 | (1.998) | 1.423", "5.11 | 4.24 | – | 2.626"]}, "host_crystal": {"primitive_cell_Å": ["0.0000 2.7221 -2.7221", "-2.7221 -2.7221 0.0000", "0.0000 2.7221 2.7221"], "supercell_matrix": [[-3, -6, -3], [-3, 0, 3], [-3, 0, -3]], "nearest_image_Å": 16.3, "means_over_directions_in_HSE06": {"optical_permittivity": 11.22, "static_permittivity": 11.2}, "masses_of_one_band_and_valley_in_HSE06": {"electron": {"density_of_states": 0.32, "harmonic_mean": 0.26}, "hole": {"density_of_states": 0.57, "harmonic_mean": 0.22}}}, "run_times": ["HSE06 relaxation and search for lower electronic states in our DFT code, 3 runs (216 atoms): 34 to 45 s each on one H100.", "HSE06 in our DFT code: both charges' relaxations, the points of both curves, and the searches for lower electronic states (216 atoms): 404 s on one H100.", "HSE06 relaxation of the perfect supercell, and band edges in the primitive cell, in our DFT code (216 atoms): 16 s on one H200.", "HSE06 electron–phonon couplings with the band edges in our DFT code (216 atoms): 328 s on one H100.", "DD-r²SCAN in our DFT code: both charges' relaxations, the points of both curves, and the searches for lower electronic states (216 atoms): 475 s on one H100.", "DD-r²SCAN relaxation of the perfect supercell, and band edges in the primitive cell, in our DFT code (216 atoms): 20 s on one H200.", "HISS in our DFT code: both charges' relaxations, the points of both curves, and the searches for lower electronic states (216 atoms): 403 s on one H100.", "HISS relaxation of the perfect supercell, and band edges in the primitive cell, in our DFT code (216 atoms): 29 s on one H200.", "r²SCAN in our DFT code: both charges' relaxations, the points of both curves, and the searches for lower electronic states (216 atoms): 2,922 s on 32 vCPUs (AMD EPYC 9755).", "r²SCAN relaxation of the perfect supercell, and band edges in the primitive cell, in our DFT code (216 atoms): 44 s on 32 vCPUs (AMD EPYC)."]}